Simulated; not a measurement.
{"step": "cyclo[C(CC)CCC(CH2)CHCH]* + O* → cyclo[C(CC)CCC(CH)CHCH]* + OH*", "face": "Ru(10-15)", "about": "Part of a network of reactions for the thermal atomic layer deposition of Ru on itself. The slab was cut from the crystal at rev-vdW-DF2's lattice (a = 2.711, c = 4.276 Å), and is 7.2 Å thick, with its lowest 50% of atoms held. It has narrow (0001) terraces, between steps of both close-packed sorts. In rev-vdW-DF2's tests of this slab with Cl, CO and an adatom, a finer k-mesh than the energies' moved an energy of adsorption by up to 0.01 eV (0.6%), a wider cell (where the site was the same) by 0.01 eV (0.6%), and more held layers by 0.13 eV (7.0%), where the percentages are of those energies' mean size.", "method": "Plane-wave PAW DFT in our DFT code. rev-vdW-DF2 made the structures and vibrations, from starts that learned potentials proposed, and r²SCAN+rVV10, optB88-vdW and RPBE are single points on those structures. optB88-vdW is close kin to rev-vdW-DF2, so their agreement shows little, and RPBE has no dispersion, so it binds large fragments too weakly. A star marks what is adsorbed. Each fragment is alone in its cell on a clean face, where a film that grows is crowded and rough. Energies are electronic, with no zero-point energy unless they say so. The slab is Ru100, with its lowest 50 atoms held, in a cell of 1.69 nm² by 22.5 Å, with a dipole correction. Its k-mesh is 2×2 shifted for structures and 2×2 shifted for energies, which are extrapolated from a Gaussian smearing of 0.2 eV. Each energy had a search for lower electronic states. rev-vdW-DF2's also tested for a magnet, and the other methods have spin only where it found one. Wavenumbers are with the slab held still, so by the reduced mass the stretch of a bond to one of its atoms is too low, by up to about half where that atom is much the lighter. Reactants and products are each at their lowest found, and apart, from runs that aren't among those timed here. Atoms count as bonded within 1.22 times the sum of their covalent radii plus 0.1 Å, and hollows of different stacking aren't told apart.", "search": "The learned potential PET-MAD began 18 scans and 40 guesses with the bonds half made, and refined the lowest, which it also tried at 24 other places. Another learned potential climbed from 32 copies of the lowest tops. DFT tried 2 of the lowest paths, and a lower one may exist. Moves between sites and conformers are taken to be faster than the step. One calculator jumped between all these structures, which is the likely cause of any warning on its trajectory's energy.", "known_errors": ["Against 15 barriers of small molecules on Ru, Rh, Ir and NiAl, derived from measurements (three are those of functionals that match molecular beams, one of them RPBE), the mean absolute error was 0.41 eV (46% of the mean size) in rev-vdW-DF2, 0.50 (55%) in r²SCAN+rVV10, 0.35 (39%) in optB88-vdW and 0.16 (18%) in RPBE. On average rev-vdW-DF2 put the 7 from the gas 0.56 eV (77%) too low, the 5 splittings on the surface 0.29 eV (31%) too low and the 3 recombinations 0.28 eV (22%) too high. In rev-vdW-DF2, 29 differences between them of over 0.2 eV (0.87 on average) were 58% off, and 86% had the right sign. So rev-vdW-DF2 missed our pass mark (0.2 eV and 25%, with differences under 50% off and 85% right in sign). RPBE met it. Trends between faces are barely tested. No measured case had a halogen, a precursor or a large ligand, or was on Mo or a silicide.", "A random 162 steps were searched again on PET-MAD alone, about three times as hard and from another seed. In rev-vdW-DF2 its top was over 0.1 eV lower (about 14% of a typical barrier) in 24, and that much higher in 11. Only 10 of the lower ones were converged saddles that lead to the products, and those were at most 0.5 eV lower.", "As a test of the program alone, VASP made r²SCAN+rVV10 single points on the same structures for 1099 steps of smaller fragments without spin. Its barriers differed from our DFT code's by a mean 0.004 eV (0.6% of their mean size), and by at most 0.03."], "outcome": "The top is a saddle that was converged on DFT's forces, with a negative curvature along its mode. DFT relaxations from its two sides gave the structures before and after it. Those could stop at 0.05 eV/Å, so either may be a shelf and no true minimum.", "top_above_the_reactants_eV": {"rev-vdW-DF2": 2.04, "r²SCAN+rVV10": 2.1, "optB88-vdW": 2.15, "RPBE": 2.32, "range": "0.28 eV, 13% of their mean size (0.11 eV without RPBE)"}, "reaction_energy_eV": {"rev-vdW-DF2": 0.66, "r²SCAN+rVV10": 0.66, "optB88-vdW": 0.72, "RPBE": 0.75, "range": "0.09 eV, 13% of their mean size (0.06 eV without RPBE)", "signs": "agree"}, "rates": {"about": "By transition-state theory, at kT/h over the highest in free energy of the top and the two sides, with no tunnelling, diffusion or count of equivalent paths. Where two fragments meet, a constant is per site, and is to be multiplied by both coverages. The adsorbate's atoms vibrate harmonically on a rigid slab, with imaginary modes and those under 50 cm⁻¹ raised to that, which understates the entropy of what is loosely bound.", "°C": [200, 300, 400], "forward": {"rev-vdW-DF2_zero_point_change_to_the_top_eV": -0.17, "rev-vdW-DF2_prefactor_over_the_top_at_300_°C_per_s": "6.4e+12", "log10_rate_constant_per_s": {"rev-vdW-DF2": [-7.2, -3.6, -1.1], "r²SCAN+rVV10": [-7.8, -4.2, -1.6], "optB88-vdW": [-8.3, -4.5, -1.9], "RPBE": [-10.1, -6.1, -3.2], "range": [2.9, 2.5, 2.1], "range_without_RPBE": [1.1, 0.9, 0.8]}}, "backward": {"rev-vdW-DF2_zero_point_change_to_the_top_eV": -0.14, "rev-vdW-DF2_prefactor_over_the_top_at_300_°C_per_s": "2.6e+12", "log10_rate_constant_per_s": {"rev-vdW-DF2": [-0.8, 1.5, 3.1], "r²SCAN+rVV10": [-1.5, 0.9, 2.7], "optB88-vdW": [-1.3, 1.1, 2.8], "RPBE": [-2.8, -0.2, 1.7], "range": [2.0, 1.7, 1.4], "range_without_RPBE": [0.7, 0.6, 0.4]}}}, "in_rev-vdW-DF2": {"apart": {"cyclo[C(CC)CCC(CH2)CHCH]*": "C to 3 Ru; C to 2 Ru (×3); C to 1 Ru (×5)", "O*": "O to 2 Ru", "cyclo[C(CC)CCC(CH)CHCH]*": "C to 3 Ru; C to 2 Ru (×4); C to 1 Ru (×2)", "OH*": "O to 2 Ru"}, "along_the_path": {"before": {"eV_against_the_top_on_the_structures_mesh": -1.5, "parting_C7–H9_Å": 1.09, "forming_H9–O14_Å": 2.57, "bonded": "C to 3 Ru; C to 2 Ru (×3); C to 1 Ru (×5); O to 3 Ru"}, "top": {"eV_against_the_top_on_the_structures_mesh": 0.0, "parting_C7–H9_Å": 1.45, "forming_H9–O14_Å": 1.2, "bonded": "C to 3 Ru; C to 2 Ru (×4); C to 1 Ru (×4); O to 3 Ru"}, "after": {"eV_against_the_top_on_the_structures_mesh": -0.61, "parting_C7–H9_Å": 3.1, "forming_H9–O14_Å": 0.98, "bonded": "C to 3 Ru; C to 2 Ru (×4); C to 1 Ru (×4); O to 3 Ru"}}, "at_the_top": {"bonds_to_the_slab_Å": {"C1–Ru(s)": [2.02, 2.03, 2.13], "C2–Ru(s)": [2.05, 2.31], "C3–Ru(s)": [2.49], "C4–Ru(s)": [2.02, 2.32], "C5–Ru(s)": [2.1, 2.11], "C6–Ru(s)": [2.5], "C7–Ru(s)": [2.13, 2.32], "C10–Ru(s)": [2.21], "C12–Ru(s)": [2.49], "O14–Ru(s)": [2.06, 2.09, 2.36]}, "own_bonds_Å": {"C1–C2": 1.41, "C2–C3": 1.46, "C3–C4": 1.46, "C4–C5": 1.42, "C5–C6": 1.45, "C6–C7": 1.47, "C6–C10": 1.44, "C3–C12": 1.44, "C10–C12": 1.44, "H9–O14": 1.2}, "bader_charge_e": -2.37, "bader_charges_e": {"C1": -0.47, "C2": -0.3, "C3": -0.01, "C4": -0.28, "C5": -0.27, "C6": -0.04, "C7": -0.46, "C10": -0.12, "C12": -0.12, "O14": -0.94}, "work_function_eV": {"clean": 4.87, "with_it": 4.62}, "d_band_centre_of_the_bonded_atoms_when_clean_eV": -1.47, "largest_move_of_a_slab_atom_Å": 0.2, "wavenumbers_cm-1": "1408i 156 207 230 272 296 302 330 362 415 438 454 461 464 491 498 522 555 596 623 630 656 740 766 817 831 961 984 1044 1063 1106 1156 1204 1237 1252 1284 1304 1375 1378 2905 3059 3071", "structure_Å": "C1 0.00 0.00 0.00; C2 1.20 -0.34 0.65; C3 1.70 -1.64 1.09; C4 1.19 -2.86 0.46; C5 1.93 -4.06 0.49; C6 3.22 -4.17 1.14; C7 3.92 -5.43 0.90; H8 4.48 -5.92 1.73; H9 2.81 -6.37 0.96; C10 3.65 -3.01 1.89; H11 4.48 -3.11 2.60; C12 2.92 -1.77 1.83; H13 3.23 -0.95 2.48; O14 1.76 -6.94 0.89; Ru(s) 1.03 -1.06 -1.53; Ru(s) -0.29 1.37 -1.47; Ru(s) -1.66 -0.94 -0.64; Ru(s) 3.06 0.07 -0.09; Ru(s) 2.30 -3.44 -1.49; Ru(s) -0.40 -3.36 -0.70; Ru(s) 1.03 -5.64 -0.58; Ru(s) 4.43 -2.34 -0.07; Ru(s) 3.64 -5.87 -1.36; Ru(s) 5.63 -4.74 -0.16; Ru(s) 2.28 -8.08 -0.75; Ru(s) -0.21 -7.88 0.00"}}, "notes": ["Whatever has over nine atoms other than H is in a wider cell than the rest. Each energy is taken against its own cell's clean slab."], "run_times": ["a search for a fragment's poses with the learned potential PET-MAD (113 atoms): 1,386 s on 16 vCPUs (Intel Xeon).", "a search for a step's saddles with the learned potential PET-MAD (114 atoms): 1,367 s on 16 vCPUs (AMD EPYC).", "rev-vdW-DF2 search for a saddle and its ends in our DFT code, with the learned potential PET-MAD choosing the steps (114 atoms): 1,075 s on 16 vCPUs (AMD EPYC).", "rev-vdW-DF2 relaxation of a slab in our DFT code (100 atoms): 60 s on 16 vCPUs (AMD EPYC).", "rev-vdW-DF2 single point on a slab in our DFT code, with a search for lower electronic states, 3 runs (100 to 114 atoms): 82 to 3,212 s each on 16 vCPUs (AMD EPYC, Intel Xeon).", "r²SCAN+rVV10 single point on a slab in our DFT code, with a search for lower electronic states, 2 runs (100 to 114 atoms): 312 to 365 s each on 16 vCPUs (AMD EPYC, Intel Xeon).", "optB88-vdW single point on a slab in our DFT code, with a search for lower electronic states, 2 runs (100 to 114 atoms): 65 to 195 s each on 16 vCPUs (AMD EPYC, Intel Xeon).", "RPBE single point on a slab in our DFT code, with a search for lower electronic states, 2 runs (100 to 114 atoms): 55 to 60 s each on 16 vCPUs (AMD EPYC).", "searches for saddles and their ends with a learned potential, and not DFT (114 atoms): 26 s on one shared H100.", "rev-vdW-DF2 force constants of an adsorbate by finite differences in our DFT code, 3 runs (114 atoms): 1,057 to 1,713 s each on 16 vCPUs (AMD EPYC, Intel Xeon)."]}